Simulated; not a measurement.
{"formula": "W3MoSe8", "space_group": "P-6m2", "property": "band gap under pressure", "method": {"name": "r²SCAN+rVV10, from cells of slightly less and more volume with the shape and atoms relaxed, at 0 K", "program": "dft", "known_error": "In our tests of r²SCAN on nine mostly stiff crystals without moments, the gap's dE/d ln V was on average 1.0 eV from the measured one and its dE/dP 7 meV per GPa, though a soft crystal's error per GPa can be many times that."}, "notes": ["Its molecules, chains or layers are only weakly bound to one another, so the modulus, and any slope per GPa, is rough.", "The slopes leave out spin–orbit coupling, which can change them."], "caution": "Some of these results are doubtful; see the notes after them.", "structure": {"cell": {"a": 3.301, "c": 26.27}, "sites": [["W", "1a", 0, 0, 0], ["W", "2h", "1/3", "2/3", 0.2502], ["Mo", "1b", 0, 0, 0.5], ["Se", "2g", 0, 0, 0.1868], ["Se", "2g", 0, 0, 0.3136], ["Se", "2h", "1/3", "2/3", 0.0634], ["Se", "2h", "1/3", "2/3", 0.4369]], "relaxed_in": "r²SCAN+rVV10", "starting_structure": "a calculated one from the Alexandria database"}, "values": {"gap_slope_with_pressure_meV_per_GPa": null, "gap_slope_with_log_volume_eV": null, "least_direct_gap_slope_with_log_volume_eV": -0.89, "hydrostatic_bulk_modulus_GPa": 39.0}, "ground_state": {"method": "r²SCAN+rVV10", "program": "dft", "energy_above_hull_meV_per_atom": 1, "band_gap_eV": 1.04, "band_gap_with_spin_orbit_eV": 0.97, "magnetic_order": "none"}, "notes_on_the_results": {"notes": ["With 2% less and more volume (steps of 0.02 in ln V), and the shape and atoms relaxed, the pressure changes by +0.88 and −0.68 GPa, which is a bulk modulus of 39.0 GPa. Each 1% of volume changes a by 0.12% and c by 0.76%.", "The r²SCAN+rVV10 gap changes by −67 meV when squeezed and by +46 meV when stretched. Those make no single slope, as the bottom of the conduction bands moves to another k-point when stretched. The squeezed side alone gives a dE/d ln V of 3.35 eV and the stretched side 2.28, and neither counts as a result.", "The least direct gap changes by +17 meV when squeezed and by −19 meV when stretched, so its dE/d ln V is −0.89 eV and its dE/dP is 22.8 meV per GPa.", "A slope of under 1 eV in the volume is within the method's error, so even its sign is unsure.", "The remaining notes are on the crystal's structure and ground state.", "The crystal's relaxation began in space group P3m1 with 12 atoms in the primitive cell, and ended within 0.03 Å of the higher symmetry of space group P-6m2.", "At its size, the gap in r²SCAN+rVV10 is typically 20 to 40% too narrow, by our tests, and can be under half the real one."]}, "run_times": {"this_property": ["r²SCAN+rVV10 relaxation in a fixed cell, 5 runs (12 atoms, 242 k-points): from 12 s (1 step) to 28 s (4 steps) on 16 vCPUs (AMD EPYC), summing to 1.7 min.", "r²SCAN+rVV10 single point with band energies (12 atoms, 200 k-points, bands at 32 k-points): 11 s on 16 vCPUs (AMD EPYC).", "r²SCAN+rVV10 single point with band energies, 2 runs (12 atoms, 49 k-points, bands at 32 k-points): 21 to 23 s each on 4 vCPUs (AMD EPYC).", "Together these used 33 vCPU-minutes."]}}